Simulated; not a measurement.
{"guest": "Ti", "face": "Rh(100)", "about": "Ti in place of Rh, from the face inwards. That bears on whether it gathers at the face of a growing film of Rh, or is buried in it.", "method": "Plane-wave PAW DFT in VASP 6.6.1, with its usual datasets at 450 eV. rev-vdW-DF2 made the structures, from the proposals of the learned potential PET-MAD. RPBE, BEEF-vdW and r²SCAN+rVV10 are single points on those, with all lengths scaled to each one's own lattice. The face is an ideal one, in a small cell with no other defect, and energies are electronic unless they say otherwise. The slab is Rh48, 9.4 Å thick with its lowest 16 atoms held, in a cell of 0.58 nm² by 23 Å. Its k-mesh is 3×3 for structures and 5×5 for energies, which are extrapolated from a Gaussian smearing of 0.2 eV, and have a dipole correction. The slab's runs have no spin, and each state was tested for a magnet from one start in rev-vdW-DF2. Against rev-vdW-DF2's, lengths are +1.2% in RPBE, +1.2% in BEEF-vdW, -0.3% in r²SCAN+rVV10. The guest is counted from solid Ti, and the atom that it replaces from solid Rh.", "search": "One Rh atom was replaced in each of 3 of its planes. At each site, PET-MAD relaxed 32 starts up to 1.5 Å off the site, and DFT the lowest one or two that stayed within 2.4 Å of it and left the other atoms on theirs. Any structure in which whole planes of the film had slid was set aside, even if lower, since these values are for the unfaulted film. The guest may be lower between the atoms, on top of the face, or where a neighbour has filled the site, none of which is sought here, and nor is any barrier.", "known_errors": ["Our check against measurements, mostly quoted ones, had only lone atoms in pure metals, with no halogen and only two on a lattice site. It added the interstitials' zero-point energies. For the deepest H's energy against the enthalpy of solution in the bulk, in 14 cases (H), rev-vdW-DF2 was off by a mean 0.11 eV (24% of their mean size), and by 21% in the changes between them, which met our mark. The first figure is 42% in RPBE, 52% in BEEF-vdW and 23% in r²SCAN+rVV10. For the face's state against the deepest, beside the enthalpy of segregation, in 15 cases (C, S, Si and H), rev-vdW-DF2 was off by a mean 0.29 eV (23% of their mean size), and by 56% in the changes between them, which missed our mark. The first figure is 25% in RPBE, 25% in BEEF-vdW and 30% in r²SCAN+rVV10. Those on a lattice site were off by 0.70 eV (50%) and 0.75 eV (79%), against measurements that we had marked beforehand as weak.", "In random samples, the differences between a case's states and tops moved by a mean 0.01 eV (1% of their mean size) and at most 0.10 eV, in 174 cases, with two more k-points each way in rev-vdW-DF2. Lone atoms' formation energies then moved by a mean 0.01 eV (1% of their mean size) and at most 0.14 eV, in 171 cases. The Bader charges' grid wasn't tested.", "Our DFT code, a second code with its own datasets, differed on the energies between states and tops by a mean 0.02 eV (1% of their mean size) and at most 0.14 eV, in 122 cases, and in r²SCAN+rVV10 by a mean 0.02 eV (1% of their mean size) and at most 0.15 eV, in 122 cases. It didn't repeat the formation energies.", "On lattice sites, a larger slab moved those differences in rev-vdW-DF2 by a mean 0.11 eV (13% of their mean size) and at most 0.53 eV, in 18 cases, and the formation energies by a mean 0.09 eV (5% of their mean size) and at most 0.59 eV, in 20 cases.", "Between the atoms, a larger slab moved those differences in rev-vdW-DF2 by a mean 0.08 eV (4% of their mean size) and at most 0.37 eV, in 9 cases, and the formation energies by a mean 0.05 eV (4% of their mean size) and at most 0.20 eV, in 9 cases.", "With three times the starts, on the same potential, 1 of 119 states and 1 of 15 tops were new or over 0.05 eV lower."], "sites": [{"site_under_the_outermost_atoms_Å": 0.0, "the_guest_lies": "in the site", "formation_energy_eV": {"rev-vdW-DF2": -2.09, "RPBE": -1.92, "BEEF-vdW": -1.92, "r²SCAN+rVV10": -2.2, "range": "0.28 eV, 14% of their mean size", "signs": "agree"}, "energy_over_that_at_3.7_Å_eV": {"rev-vdW-DF2": 0.13, "RPBE": 0.24, "BEEF-vdW": 0.27, "r²SCAN+rVV10": 0.15, "range": "0.14 eV, 71% of their mean size", "signs": "agree"}, "in_rev-vdW-DF2": {"move_off_the_site_Å": 0.01, "height_over_the_clean_face's_outermost_atoms_Å": 0.01, "nearest_neighbours_Å": {"Rh": [2.61, 2.61, 2.61, 2.61, 2.7, 2.7, 2.7, 2.7]}, "bader_charge_e": 1.29, "largest_move_of_a_film_atom_Å": 0.04, "it_and_its_neighbours_Å": "Ti 0.00 0.00 0.01; Rh 0.00 -1.89 -1.80; Rh -1.89 0.00 -1.80; Rh 1.89 0.00 -1.80; Rh 0.00 1.89 -1.80; Rh 1.91 -1.91 0.01; Rh -1.91 -1.91 0.01; Rh 1.91 1.91 0.00; Rh -1.91 1.91 0.00"}}, {"site_under_the_outermost_atoms_Å": 1.8, "the_guest_lies": "in the site", "formation_energy_eV": {"rev-vdW-DF2": -2.68, "RPBE": -2.62, "BEEF-vdW": -2.65, "r²SCAN+rVV10": -2.86, "range": "0.24 eV, 9% of their mean size", "signs": "agree"}, "energy_over_that_at_3.7_Å_eV": {"rev-vdW-DF2": -0.45, "RPBE": -0.45, "BEEF-vdW": -0.45, "r²SCAN+rVV10": -0.51, "range": "0.06 eV, 13% of their mean size", "signs": "agree"}, "in_rev-vdW-DF2": {"move_off_the_site_Å": 0.07, "height_over_the_clean_face's_outermost_atoms_Å": -1.76, "nearest_neighbours_Å": {"Rh": [2.58, 2.58, 2.58, 2.58, 2.69, 2.69, 2.69, 2.69, 2.73, 2.73, 2.73, 2.73]}, "bader_charge_e": 1.4, "largest_move_of_a_film_atom_Å": 0.02, "it_and_its_neighbours_Å": "Ti 0.00 0.00 -1.76; Rh 1.89 0.00 0.00; Rh 0.00 -1.89 0.00; Rh -1.89 0.00 0.00; Rh 0.00 1.89 0.00; Rh 1.90 -1.90 -1.84; Rh -1.90 -1.90 -1.84; Rh -1.90 1.90 -1.84; Rh 1.90 1.90 -1.84; Rh -1.90 0.00 -3.73; Rh 0.00 -1.90 -3.73; Rh 1.90 0.00 -3.73; Rh 0.00 1.90 -3.73"}}, {"site_under_the_outermost_atoms_Å": 3.7, "the_guest_lies": "in the site", "formation_energy_eV": {"rev-vdW-DF2": -2.22, "RPBE": -2.17, "BEEF-vdW": -2.19, "r²SCAN+rVV10": -2.34, "range": "0.17 eV, 8% of their mean size", "signs": "agree"}, "in_rev-vdW-DF2": {"move_off_the_site_Å": 0.01, "height_over_the_clean_face's_outermost_atoms_Å": -3.74, "nearest_neighbours_Å": {"Rh": [2.68, 2.68, 2.68, 2.68, 2.68, 2.68, 2.68, 2.68, 2.7, 2.7, 2.7, 2.7]}, "bader_charge_e": 1.38, "largest_move_of_a_film_atom_Å": 0.04, "it_and_its_neighbours_Å": "Ti 0.00 0.00 -3.74; Rh 0.00 -1.90 -5.64; Rh 1.90 0.00 -5.64; Rh -1.90 0.00 -5.64; Rh 0.00 1.90 -5.64; Rh 0.00 -1.88 -1.83; Rh 1.88 0.00 -1.83; Rh -1.88 0.00 -1.83; Rh 0.00 1.88 -1.83; Rh 1.91 -1.91 -3.73; Rh -1.91 -1.91 -3.73; Rh 1.91 1.91 -3.73; Rh -1.91 1.91 -3.73"}}], "run_times": ["rev-vdW-DF2 single points on a crystal at several volumes in VASP, 2 runs (1 to 2 atoms): 361 to 539 s each on 16 vCPUs (AMD EPYC).", "RPBE single points on a crystal at several volumes in VASP, 2 runs (1 to 2 atoms): 28 to 63 s each on 16 vCPUs (AMD EPYC, Intel Xeon).", "BEEF-vdW single points on a crystal at several volumes in VASP, 2 runs (1 to 2 atoms): 242 to 542 s each on 16 vCPUs (AMD EPYC, Intel Xeon).", "r²SCAN+rVV10 single points on a crystal at several volumes in VASP, 2 runs (1 to 2 atoms): 82 to 160 s each on 16 vCPUs (AMD EPYC).", "a search with the learned potential PET-MAD, 4 runs (48 atoms): 28 to 52 s each on 16 vCPUs (AMD EPYC, Intel Xeon).", "rev-vdW-DF2 relaxation of a slab in VASP, with the learned potential PET-MAD choosing the steps, 5 runs (48 atoms): 665 to 1,117 s each on 16 vCPUs (AMD EPYC).", "rev-vdW-DF2 single point on a slab in VASP, with Bader's charges by critic2, 4 runs (48 atoms): 961 to 1,044 s each on 16 vCPUs (AMD EPYC, Intel Xeon).", "RPBE, BEEF-vdW and r²SCAN+rVV10 single points on a slab in VASP, 4 runs (48 atoms): 2,428 to 5,792 s each on 16 vCPUs (AMD EPYC, Intel Xeon).", "rev-vdW-DF2 test for spin in VASP, 4 runs (48 atoms): 1,958 to 4,874 s each on 16 vCPUs (AMD EPYC, Intel Xeon)."]}